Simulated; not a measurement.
{"property": "core-level binding energies and their shifts (XPS)", "surface": "Si(110), with one H on each top Si atom", "species": "CF2 (difluorocarbene), after a reaction on the surface. It has become CHF2 (with H from the slab, bonded to the surface's Si). Within the slab 1 Si–H bond opened.", "structure_from": "r²SCAN+rVV10 in our DFT code relaxed it, after a search with a learned potential. That search was for the whole adsorbate and met this product on the way, so other products may lie lower, and the barrier to it wasn't calculated. In that functional it lies at -2.66 eV from the clean slab and the free adsorbate.", "series": ["Core levels of the products of the adsorption of CF2 on H-ended Si, changing the face"], "slab": "The slab was cut from the bulk crystal, with 5 atomic layers and an H-capped back. The lowest layer and its H are held. Here its cell has 60 Si, 24 H, C and 2 F in all, on 1.25 nm², which makes 0.80 of the added species per nm².", "definition": "A binding energy is the energy that takes one electron out of that atom's core shell, with the other electrons relaxed and the nuclei held, as in the main line of an X-ray photoelectron spectrum (XPS). It counts from the clean face's vacuum level, with the substrate's own lines held where they are on the clean face, as spectra are aligned in practice. A measured spectrum counts from the sample's Fermi level, and so lies several eV lower, so it's the distances between the lines here, the substrate's included, that compare with one. A shift is this line less the other, so that a positive one is a higher binding energy. Its initial-state part is the change in the depth of the shell's Kohn–Sham level without a hole, and its final-state part is the rest, which is negative where the hole is better screened. Satellites, multiplets and vibrations are left out.", "method": "Plane-wave PAW DFT in VASP 6.6.1, in r²SCAN, HSE06 and PBEsol, all on that one structure, with a cutoff of 450 eV, real-space projectors, Gaussian smearing of 0.05 eV, a shifted 2×2 mesh, and the Coulomb kernel cut off across the vacuum. The PAW files are Si_GW, H, C and F. Each energy is the difference of two self-consistent total energies, with and without the hole (ΔSCF). The hole is spherical and has no spin, and the rest of the core is frozen. The runs have no spin. The electron leaves the slab. Our own classical correction turns the thin slab, with a hole in every cell, into a thick solid with one hole. It treats the hole as a charge in a layered dielectric (after Komsa and Pasquarello, Phys. Rev. Lett. 110, 095505, 2013), whose permittivity is the slab's own answer to a field in r²SCAN. With a hole the bands' fillings are held, with few or no empty bands, so VASP's warnings of too few bands and of their order are expected. The energy is minimised until a step gains under 3 meV, or for at most 16 steps (twice, if those still gain over 30), in PBEsol from the ground state's orbitals, and then in each other functional from the last one's. That aims at the state which grows out of the ground state, though where the hole pulls an empty level down, electrons can drift into it. HSE06 took one point of that mesh, plus r²SCAN's change from there to the whole mesh. Charges are Bader's, from critic2, and count the hole's own. They're only a rough guide to a shift, since a hole makes its atom's basin swell, and the border between two atoms of one element moves easily. So a species' gain of Bader electrons overstates what the hole draws from the slab, most of all where its atom is bonded to the surface. A bond here is a distance within about 0.4 Å of the sum of two covalent radii.", "scale": "The calculation gives only differences, so each functional is made to match one measured line of each element, which no shift depends on: C 1s at 290.84 eV in CH4 gas (as given by Wang and Chong, 2025); F 1s at 694.31 eV in HF gas (as given by Beach, 1985); Si 2p3/2 at 107.1 eV in SiH4 gas (our estimate from the 107.3 eV that Ozaki et al., 2016 give for Si 2p, which we take for the doublet's centre).", "known_errors": "Our lab check was on bare and ended faces of Si, Ge, diamond and SiC, small organic molecules on Si and Ge, and bare III–V faces. r²SCAN missed 31 measured shifts between two lines of one element in one sample by 0.12 eV on average, or 25% of their mean size (HSE06 by 0.12 eV and PBEsol by 0.14 eV), and by 0.6 at most, and had the right sign in 24 of the 25 of 0.2 eV or more. It missed 6 distances between lines of unlike elements by 0.17 eV on average, or 0.06% (HSE06 by 0.16 eV and PBEsol by 0.24 eV), and by 0.3 at most. In a change of those from one species or surface to another it missed by 0.23 eV, or 25% of the changes' mean size. That met our own marks. On the molecules by which we chose the PAW files, r²SCAN's shifts differed on average from those of all-electron PySCF, whose whole core relaxes, by 0.05 eV for C (1%; 10 molecules; 0.03 eV in the final-state part alone), 0.03 eV for F (3%; 8 molecules; 0.01 eV in the final-state part alone) and 0.18 eV for Si (7%; 6 molecules; 0.11 eV in the final-state part alone). In tests on a few insulators and semiconductors, a line moved by 0.03 eV on average and 0.16 at most with the holes twice as far apart, at the same coverage (21 holes, in PBEsol); by 0.03 eV on average and 0.10 at most with a thicker slab (9 holes, in PBEsol); by 0.01 eV on average and 0.08 at most with a finer k-mesh (15 holes, in PBEsol); by 0.03 eV on average and 0.13 at most with a cutoff of 600 eV and exact projectors (9 holes, in r²SCAN). No shift of a surface species from a free molecule was checked against measurements, and such a one also has the error of the face's vacuum level. The lines are for this coverage, and include the field of the species in the other cells. In three PBEsol tests outside metals, a quarter of the coverage moved a line by 0.14 to 0.37 eV, or 14 to 27% of the species' change to the vacuum level. A line also depends on its structure: bonds 0.02 Å shorter moved one molecule's Hf 4f by 0.22 eV.", "substrate": {"about": "Its own lines are of a hole on one atom near the clean slab's middle, which is only 4 Å under its outermost atoms, moved by their initial-state shifts to the mean of that element's atoms there.", "binding_energy_eV": {"Si 2p3/2": {"r²SCAN": 103.88, "HSE06": 103.96, "PBEsol": 104.03}}, "electronic_permittivity_in_the_slab's_middle_in_r²SCAN": 10.5, "change_of_the_vacuum_level_from_the_clean_face's_in_r²SCAN_eV": 0.34}, "lines": [{"line": "C 1s", "atom": "C1", "which_is": "C in CHF2, bonded to H and 2 F, and to Si of the surface", "atoms_like_it_with_itself": 1, "bond_lengths_ang": {"H": [1.09], "F": [1.38, 1.38], "surface Si": [1.96]}, "height_over_the_clean_face's_outermost_heavy_atom_ang": 1.6, "binding_energy_eV": {"r²SCAN": 292.9, "HSE06": 293.01, "PBEsol": 292.83}, "shifts": [{"from": "free CF2's C bonded to 2 F", "eV": {"r²SCAN": -5.29, "HSE06": -5.55, "PBEsol": -5.28}, "initial-state_part_in_r²SCAN_eV": -1.5, "final-state_part_in_r²SCAN_eV": -3.79}], "in_r²SCAN": {"bader_charge_without_and_with_the_hole_e": [0.55, -0.01], "species'_gain_of_bader_electrons_with_the_hole": 0.33, "correction_for_the_hole's_images_already_included_eV": 2.46}}, {"line": "F 1s", "atom": "F2", "which_is": "F in CHF2, bonded to C", "atoms_like_it_with_itself": 2, "bond_lengths_ang": {"C": [1.38]}, "height_over_the_clean_face's_outermost_heavy_atom_ang": 2.4, "binding_energy_eV": {"r²SCAN": 691.15, "HSE06": 691.1, "PBEsol": 691.16}, "shifts": [{"from": "free CF2's F bonded to C", "eV": {"r²SCAN": -4.34, "HSE06": -4.36, "PBEsol": -4.36}, "initial-state_part_in_r²SCAN_eV": -2.03, "final-state_part_in_r²SCAN_eV": -2.31}], "in_r²SCAN": {"bader_charge_without_and_with_the_hole_e": [-0.67, 0.05], "species'_gain_of_bader_electrons_with_the_hole": 0.25, "correction_for_the_hole's_images_already_included_eV": 2.6}}, {"line": "Si 2p3/2", "atom": "Si3", "which_is": "surface Si bonded to 3 Si, and to C of the species", "atoms_like_it_with_itself": 1, "bond_lengths_ang": {"Si": [2.34, 2.34, 2.35], "species C": [1.96]}, "height_over_the_clean_face's_outermost_heavy_atom_ang": 0.0, "binding_energy_eV": {"r²SCAN": 104.18, "HSE06": 104.26, "PBEsol": 104.28}, "shifts": [{"from": "the substrate's own line", "eV": {"r²SCAN": 0.29, "HSE06": 0.3, "PBEsol": 0.25}, "initial-state_part_in_r²SCAN_eV": 0.0, "final-state_part_in_r²SCAN_eV": 0.29}], "in_r²SCAN": {"bader_charge_without_and_with_the_hole_e": [0.56, -0.81], "correction_for_the_hole's_images_already_included_eV": 2.23}}], "agreement_of_the_functionals": {"shifts_whose_sign_they_agree_on": 3, "shifts_whose_sign_they_disagree_on": 0, "their_mean_span": "0.11 eV, or 3% of the shifts' mean size"}, "clean_face's_top_atoms'_binding_energies_in_r²SCAN_eV": ["Si bonded to H and 3 Si, 0.0 Å deep: 104.13", "Si bonded to 4 Si, 1.9 Å deep: 103.92"], "structure": {"about": "In Å, with z along the outward normal. The atoms with lines are numbered, and the rest of the species and the slab's nearest atoms follow.", "cell_ang": [[11.531, 0.0, 0.0], [0.0, 10.872, 0.0], [0.0, 0.0, 22.0]], "atoms": ["C1 0.00 0.00 0.00", "F2 -1.10 0.32 0.76", "Si3 0.00 1.04 -1.66", "H -0.01 -1.09 -0.13", "F 1.11 0.31 0.75", "H -1.97 -2.24 -0.43", "H 1.97 -2.24 -0.43", "Si -1.94 2.36 -1.64", "Si 1.93 2.36 -1.64", "Si 0.00 -0.37 -3.54", "H 3.85 0.13 -0.43", "H -3.85 0.13 -0.43", "H -1.92 3.24 -0.43", "H 1.92 3.24 -0.43", "Si -1.94 -3.11 -1.65", "Si 1.93 -3.11 -1.65"]}, "run_times": ["the ground state of a slab in VASP, in PBEsol and then r²SCAN, with its answer to a field (87 atoms): 424 s on 16 vCPUs (Intel Xeon).", "the ground state of a slab in VASP, in PBEsol and then r²SCAN and then HSE06 (87 atoms): 432 s on 16 vCPUs (Intel Xeon).", "a core hole of a slab in VASP, in PBEsol and then r²SCAN, 3 runs (87 atoms): 249 to 362 s each on 16 vCPUs (AMD EPYC).", "a core hole of a slab in VASP, in PBEsol and then r²SCAN and then HSE06, 3 runs (87 atoms): 363 to 466 s each on 16 vCPUs (AMD EPYC)."]}